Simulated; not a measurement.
{"formula": "Sc2NiPd", "space_group": "P4/mmm", "property": "Bader charges", "method": {"name": "r²SCAN, with Bader's analysis of the density", "program": "our DFT code", "known_error": "In our tests on over 100 crystals, our DFT code's and VASP's mean charges of an element differed by 0.01 e in the median, and by about 0.3 e at most, in perchlorates, where our DFT code's match a calculation with all the electrons."}, "notes": ["A Bader charge is not an oxidation state: in a salt it's usually smaller, and in an alloy it also counts how the atoms share the space.", "Our own script averages the atoms' charges, and gives any maximum of the density on a bond between two like atoms of a non-metal or metalloid to those atoms.", "Electrons between the atoms, as in an electride, count as an atom's unless the density has a maximum there."], "caution": "The crystal's structure or ground state is in some doubt; see the notes after the results.", "structure": {"cell": {"a": 3.208, "c": 6.499}, "sites": [["Sc", "2g", 0, 0, 0.2374], ["Ni", "1c", 0.5, 0.5, 0], ["Pd", "1d", 0.5, 0.5, 0.5]], "relaxed_in": "r²SCAN", "starting_structure": "a calculated one from the Alexandria database"}, "values": {"mean_charges_e": {"Sc": 1.54, "Ni": -1.54, "Pd": -1.54}, "mean_basin_volumes_Å3": {"Sc": 10.9, "Ni": 21.0, "Pd": 24.1}}, "ground_state": {"method": "r²SCAN", "program": "our DFT code", "energy_above_hull_meV_per_atom": 1, "magnetic_order": "none"}, "notes_on_the_results": {"notes": ["The remaining notes are on the crystal's structure and ground state.", "Learned potentials relaxed some other structures of this formula and put them higher, and DFT didn't calculate them, so one may still be lower."]}, "run_times": {"this_property": ["Our DFT code, r²SCAN single point with Bader charges (4 atoms, 3,150 k-points): 18 s on 4 vCPUs (AMD EPYC)."]}}